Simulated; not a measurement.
{"formula": "Ta2Nb2In", "space_group": "C2/m", "property": "plasma frequency and Fermi velocity", "method": {"name": "r²SCAN", "program": "The DFT code and BoltzTraP2 26.3.1", "known_error": "In our tests on 28 metals, its plasma frequencies missed the measured ones by 13% in the median and were mostly too high, most of all in the magnets Fe and FeSn, at 1.7 and 2.6 times the measured."}, "notes": ["BoltzTraP2 interpolated the bands from 1705 irreducible k-points. The sums over the Fermi surface are at 300 K, without spin–orbit coupling. The plasma frequency is Drude's, unscreened. All electrons are taken to have one mean free path λ, which isn't calculated. Correlations that make electrons heavier are left out."], "structure": {"cell": {"a": 13.751, "b": 4.732, "c": 2.894, "beta": 95.12}, "sites": [["Ta", "4i", 0.2088, 0, 0.7981], ["Nb", "4i", 0.396, 0, 0.5674], ["In", "2a", 0, 0, 0]], "relaxed_in": "r²SCAN", "starting_structure": "a calculated one from the Alexandria database"}, "values": {"plasma_frequency_eV": 3.39, "rms_fermi_velocity_1e5_m_per_s": 3.06, "resistivity_times_mean_free_path_1e-16_ohm_m2": 14.0, "lowest_plasma_frequency_eV": 3.27, "highest_plasma_frequency_eV": 3.56, "resistivity_times_mean_free_path_along_best_axis_1e-16_ohm_m2": 12.8, "resistivity_times_mean_free_path_along_worst_axis_1e-16_ohm_m2": 15.2}, "ground_state": {"method": "r²SCAN", "program": "dft", "energy_above_hull_meV_per_atom": 48, "magnetic_order": "none"}, "notes_on_the_results": {"notes": ["The plasma frequency is 3.56 eV at 2° from c, 3.33 at 2° from the normal to the bc plane and 3.27 along b, with a root mean square of 3.39. On their own k-mesh, these sums have 0.88 states per eV and atom at the Fermi level.", "The resistivity times λ is 12.8 × 10⁻¹⁶ Ω m² at 2° from the normal to the ab plane, 14.1 along b and 15.2 at 2° from a, with a harmonic mean of 14.0."]}, "run_times": {"this_property": ["r²SCAN single point with band energies, 3 runs (5 atoms, 480 k-points): from 16 s (bands at 238 k-points) to 28 s (bands at 320 k-points) on 4 vCPUs (AMD EPYC), summing to 66 s.", "r²SCAN single point with band energies, 2 runs (5 atoms, 480 k-points): 12 s (bands at 622 k-points) and 15 s (bands at 1,705 k-points) on 16 vCPUs (AMD EPYC).", "BoltzTraP2, band interpolation and Boltzmann transport, 3 runs (5 atoms): from 5 s (4 bands, 238 irreducible k-points) to 22 s (5 bands, 1,705 irreducible k-points) on 4 vCPUs (Intel Xeon), summing to 33 s.", "Together these used 14 vCPU-minutes."]}}